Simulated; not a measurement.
{"film": "amorphous In–Ga oxide (In:Ga = 1:2)", "defect": "an oxygen vacancy", "method": "Plane-wave PAW DFT in VASP 6.6.1, with the potentials In_d, Ga_d_GW, Zn, O and H, at 450 eV, in a periodic amorphous cell of about 72 metal atoms, made self-consistent at the one k-point (¼, ¼, ¼). Each run begins with a rough one in PBEsol, which in a charged cell gives a BRMIX warning, as it starts from neutral atoms. Every run is a single point at a structure that r²SCAN relaxed in our DFT code, in a cell that a learned potential had quenched. A defect's structure is a minimum from a search about one site. It needn't be the lowest there, nor its charge the stable one. The cell has one defect for about 100 O, and a uniform background cancels any charge. Its O are matched to the perfect film's by the least movement, which also names any vacant site, and a distance from the defect is from the nearest of that site and its H. r²SCAN and LAK are meta-GGAs, and HSE06 is a screened hybrid. A quadrupole coupling, as NMR sees it, is C_Q = eQV_zz/h, where V_zz is the largest principal value in size of the electric field gradient at the nucleus, with the atoms at rest and no spin. η is that tensor's asymmetry, from 0 to 1, and near 1 the sign of C_Q means little. Q is 2.85783 for ²H, −25.58 for ¹⁷O, 772 for ¹¹⁵In, 107 for ⁷¹Ga and 122 for ⁶⁷Zn, in mb (Pyykkö, Mol. Phys. 116, 1328, 2018), the last good to 8%. The cores are frozen, so their polarisation is left out. The atoms described are any H, any hydroxyl's O, the nearest metal to any H on metal and, where electrons are trapped, the nearby metal or pair of metals whose spheres gain most s electrons in r²SCAN. Beside an H, those must also match the metals that hold the electrons in our DFT code. If that leaves no O or no metal, the most changed one is added, which is that within 4 Å whose 1s level the defect moves most, up or down. In, Ga and Zn count as bonded to O within 2.65, 2.35 and 2.5 Å, and to H within 2.45, 2.2 and 2.25, and H to O within 1.3.", "film's_making": "The film is modelled by 8 cubic, periodic and stoichiometric cells of 180 atoms, with no surface and no hydrogen of their own. A learned potential cooled each from a melt, at 10 K/ps from 1,900 to 700 K, at no pressure. r²SCAN relaxed the cells to zero pressure, though a cube keeps a shear stress of about 1 GPa, and aged them: it put a vacancy (neutral, and +2) or a proton at each O, or a hydride beside each metal atom, relaxed, undid that and relaxed again, and kept any form that was over 0.04 eV lower with no O–O or metal–metal bond. A wider search can still find lower ones. A sputtered or ALD film isn't made so, and its structure may differ.", "known_errors": "Against PySCF's r²SCAN with all electrons in 11 small molecules, the gradients at In, Ga and Zn were on average 10 to 12% too small with the usual potentials, and 2 to 4% with semicore ones, which free the next s and p shells. With either they were about 4% too small at O, and 3% too large at H. In four cells of amorphous InGaZnO₄, semicore potentials raised In's by 10%, Ga's by 9% and Zn's by 4%. No value here is corrected for that. In five defects' cells with the usual potentials, a cutoff of 600 eV or four k-points moved an element's in r²SCAN by under 1% on average. No larger cell was tried, and no second code has repeated a film.", "lab_check": "Against seven measured couplings of Zn, Ga and O in crystalline oxides and hydroxides, r²SCAN's median miss was 20%, which misses our bar of 15%, LAK's 20% and HSE06's 18%. r²SCAN's were 20 to 26% too small at three Ga, 43% at the one Zn, and up to 17% too large at three O. With semicore potentials, which we tried afterwards, its median miss was 18%. We found none at In or H, or in a film.", "series": "Quadrupole couplings: oxygen vacancies in amorphous In–Ga oxide (In:Ga = 1:2)", "cell": {"name": "cell 8, site 147", "atoms_with_no_defect": "In24 Ga48 O108", "side_Å": 13.18, "film's_density_g/cm³": 5.82}, "charge": "0", "metals_about_the_vacant_site_in_the_perfect_film": "InGa2", "atoms_within_4_Å_of_the_defect_or_described_below,_by_their_numbers_in_this_cell,_xyz_in_Å": "the vacant site: 0.00 0.00 0.00; O 117: 1.43 0.69 0.11; Ga 49: -0.15 1.54 -0.71; In 13: -1.74 -0.54 -0.01; Ga 29: 2.07 -0.87 0.85; O 142: -2.03 0.78 1.70; O 80: 1.18 -2.45 0.97; O 108: -0.34 2.92 0.57; O 100: 1.00 2.03 -2.10; O 98: -1.46 -2.25 -1.55; O 139: -1.60 2.02 -1.94; O 159: 1.57 -1.47 -2.42; O 136: -2.13 -1.95 1.54; Ga 27: 2.72 1.76 0.90; Ga 50: -1.24 2.33 2.11; O 168: 2.69 0.31 2.30; In 22: 0.55 -3.21 -1.63; O 76: 0.30 -1.04 3.60; O 171: -3.70 0.31 -0.72; O 92: 3.65 -1.04 -0.12; Ga 34: 1.27 0.54 3.58; O 130: 0.10 1.95 3.43; Ga 54: 2.46 1.28 -2.85", "about_this_form": ["In r²SCAN this form's highest filled level lies over the conduction edge or within 0.3 eV of it, so in a larger cell the band may take its electrons."], "nuclei": [{"nucleus": "¹⁷O of atom 92", "is": "the most changed O within 4 Å", "neighbours_(and_how_many_O_each_metal_has)": "Ga at 1.86 Å (4 O), Ga at 1.90 Å (5 O), In at 2.07 Å (5 O)", "from_the_defect_Å": 3.8, "in_the_perfect_film": "Ga at 1.88 Å (5 O), Ga at 1.92 Å (5 O), In at 2.06 Å (5 O)", "moved_from_there_Å": 0.13, "in_the_perfect_film_in_r²SCAN": {"C_Q_MHz": 5.73, "η": 0.42}, "C_Q_MHz": {"r²SCAN": 5.24, "LAK": 4.99, "HSE06": 5.37}, "η": {"r²SCAN": 0.12, "LAK": 0.14, "HSE06": 0.09}}, {"nucleus": "¹¹⁵In of atom 13", "is": "a metal with a share of the trapped electrons", "neighbours": "O at 2.14, 2.18, 2.25 and 2.31 Å; nearest metal Ga at 2.71 Å", "from_the_defect_Å": 1.82, "in_the_perfect_film": "O at 2.09, 2.10, 2.15, 2.16 and 2.19 Å; nearest metal Ga at 3.21 Å", "moved_from_there_Å": 0.26, "s_electrons_gained_in_r²SCAN": 0.18, "in_the_perfect_film_in_r²SCAN": {"C_Q_MHz": 65, "η": 0.35}, "C_Q_MHz": {"r²SCAN": -232, "LAK": -246, "HSE06": -261}, "η": {"r²SCAN": 0.78, "LAK": 0.71, "HSE06": 0.7}}, {"nucleus": "⁷¹Ga of atom 49", "is": "a metal with a share of the trapped electrons", "neighbours": "O at 1.87, 1.89, 1.96 and 1.98 Å; nearest metal In at 2.71 Å", "from_the_defect_Å": 1.7, "in_the_perfect_film": "O at 1.86, 1.86, 1.90, 1.95 and 2.06 Å; nearest metal Ga at 2.98 Å", "moved_from_there_Å": 0.36, "s_electrons_gained_in_r²SCAN": 0.05, "in_the_perfect_film_in_r²SCAN": {"C_Q_MHz": -14.6, "η": 0.4}, "C_Q_MHz": {"r²SCAN": 6.5, "LAK": -6.6, "HSE06": 6.6}, "η": {"r²SCAN": 0.84, "LAK": 0.89, "HSE06": 0.96}}], "other_atoms_within_4_Å": {"columns": "the atom (and its neighbours), its distance from the defect in Å, C_Q in MHz in the perfect film in r²SCAN, the same here in r²SCAN, LAK and HSE06, and η here in r²SCAN", "rows": ["O 117 (Ga3, was Ga4) 1.59 -2.84 5.57 5.21 5.72 0.15", "Ga 29 (4 O, was 5 O) 2.40 23.5 -23.8 -23.8 -24.9 0.99", "O 142 (In2Ga) 2.76 4.79 4.53 4.06 4.76 0.57", "O 80 (InGa2, was In2Ga2) 2.89 2.96 -3.23 -3.12 -3.27 0.88", "O 108 (Ga3) 2.99 5.99 6.09 5.73 6.25 0.18", "O 100 (InGa2) 3.09 2.19 -4.27 -4.03 -4.44 0.52", "O 98 (In3Ga) 3.09 2.39 -2.84 -2.83 -3.07 0.45", "O 139 (InGa2) 3.22 4.26 4.67 4.25 4.98 0.43", "O 159 (InGa2) 3.24 3.65 4.16 3.88 4.36 0.55", "O 136 (In2Ga) 3.27 4.82 4.73 4.43 4.90 0.56", "Ga 27 (4 O) 3.36 22.6 32.0 32.2 33.3 0.04", "Ga 50 (4 O) 3.38 11.8 -13.8 -13.9 -14.5 0.96", "O 168 (InGa3, was Ga3) 3.55 4.00 2.19 2.09 2.24 0.18", "In 22 (5 O, was 6 O) 3.64 -169 231 228 244 0.77", "O 76 (InGa2) 3.76 5.36 5.30 4.95 5.52 0.36", "O 171 (InGa2) 3.78 5.11 4.96 4.68 5.11 0.37", "Ga 34 (4 O) 3.83 -7.1 15.8 15.9 16.3 0.81", "O 130 (Ga3) 3.94 6.09 6.24 5.92 6.39 0.64", "Ga 54 (4 O, was 5 O) 3.98 -26.2 -25.9 -26.0 -27.3 0.26"]}, "run_times": ["r²SCAN ground state, with core levels and field gradients, in VASP, 2 runs (179 to 180 atoms): 848 to 852 s each on 16 vCPUs (AMD EPYC).", "LAK ground state, with core levels and field gradients, in VASP (179 atoms): 1,096 s on 16 vCPUs (AMD EPYC).", "HSE06 ground state, with core levels and field gradients, in VASP (179 atoms): 4,250 s on 16 vCPUs (AMD EPYC)."]}